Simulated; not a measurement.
{"formula": "TiAuGa2", "space_group": "P4/mmm", "property": "electric field gradients and quadrupole couplings", "method": {"name": "r²SCAN", "program": "dft", "known_error": "These runs use's own PAW data, which differ from the ground state's."}, "notes": ["The gradients are for atoms at rest. Vzz is the tensor's principal value of largest size. A coupling is the size of eQVzz/h, for the isotope's tabulated quadrupole moment Q (Stone, IAEA, INDC(NDS)-0833, 2021).", "Spin–orbit coupling is left out, which can move the gradients at and beside Au. In our tests it moved some heavy elements' by next to nothing, and Bi's in Bi₂Se₃ by over half."], "caution": "Some of these results are doubtful; see the notes after them.", "values": {"sites": {"Ti": {"Vzz_1e21_V_per_m2": 0.32, "asymmetry": 0.0, "isotope": "49Ti", "quadrupole_coupling_size_MHz": 1.92, "highest_NQR_line_MHz": 0.412}, "Au": {"Vzz_1e21_V_per_m2": 18.5, "asymmetry": 0.0, "Vzz_axis": "along c", "isotope": "197Au", "quadrupole_coupling_size_MHz": 244, "highest_NQR_line_MHz": 122}, "Ga": {"Vzz_1e21_V_per_m2": 7.54, "asymmetry": 0.16, "isotope": "69Ga", "quadrupole_coupling_size_MHz": 31.2, "highest_NQR_line_MHz": 15.6}}}, "structure": {"cell": {"a": 4.067, "c": 3.842}, "sites": [["Ti", "1a", 0, 0, 0], ["Au", "1c", 0.5, 0.5, 0], ["Ga", "2e", 0, 0.5, 0.5]], "relaxed_in": "r²SCAN", "starting_structure": "a calculated one from the Open Quantum Materials Database"}, "ground_state": {"method": "r²SCAN", "program": "dft", "energy_above_hull_meV_per_atom": 0, "magnetic_order": "none"}, "notes_on_the_results": {"notes": ["By Löwdin's projections in the DFT code, Au's d orbitals hold 9.54 electrons, and dxy + dx²−y² − (dxz + dyz)/2 − dz² is −0.03, with z along the axis of Vzz. These counts move charge from anions to cations, so they compare only between sites with like neighbours, and to about 0.03 electron. A positive imbalance makes Vzz more positive, but uneven p orbitals, which aren't counted, often outweigh it.", "The gradient at Au is less sure than the known error says. Those of linear gold(I) were 11 to 38% too small, and those of square-planar gold(III) up to 1.9 mm/s off, most of all where the measured one is near zero.", "At Ti and Ga, a coarser mesh of k-points may change the gradient by up to a quarter, or by 0.04 × 10²¹ V/m² where it is small."]}, "run_times": {"this_property": ["r²SCAN single point with electric field gradients (4 atoms, 15,680 k-points): 1.7 min on 4 vCPUs (Intel Xeon).", "r²SCAN single point with electric field gradients on a coarser k-mesh as a check (4 atoms, 5,880 k-points): 38 s on 4 vCPUs (Intel Xeon).", "r²SCAN single point (4 atoms, 3,072 k-points): 19 s on 4 vCPUs (AMD EPYC).", "Together these used 11 vCPU-minutes."]}}